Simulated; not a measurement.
{"formula": "Cu6GaGe", "space_group": "Pmm2", "property": "relaxed structure and formation energy", "method": {"name": "r²SCAN", "program": "dft", "known_error": "On alloys and other crystals with few anions or none in our tests, it missed measured formation enthalpies by 0.05 eV per atom and volumes by 1.5% on average. Its competing phases and elements may have used any of our builds. Put on one zero, their energies agreed within 0.13 meV per atom in nine of ten, but about one magnetic run in fifty ended in another state."}, "notes": ["A learned potential took the relaxation's first steps, and DFT finished it. No distortion of lower symmetry was looked for, except any that an order of spins or orbitals brings, so the crystal may be unstable against one.", "The hull is built from a list of measured and predicted phases of these elements, in the same method. Most of those were relaxed by a learned potential and then loosely by DFT, which in a few left the potential's cell as it was.", "In our tests the cohesive energies of 22 transition metals missed by 0.4 eV per atom on average, and a compound carries its elements' errors in proportion.", "The states at the Fermi level are averaged over about 0.1 eV.", "A label such as Cu1 counts that element's sites, in the structure's order.", "The formation energy is relative to fcc Cu, α-Ga and diamond Ge."], "caution": "Some of these results are doubtful; see the notes after them.", "values": {"formation_energy_eV_per_atom": -0.044, "energy_above_hull_meV_per_atom": 12, "cohesive_energy_eV_per_atom": 3.8, "band_gap_eV": 0.0, "states_at_fermi_level_per_eV_per_atom": 0.29, "unenhanced_sommerfeld_coefficient_mJ_per_K2_per_mol_of_atoms": 0.68, "density_g_per_cm3": 8.87, "volume_Å3_per_atom": 12.25, "magnetic_order": "none", "dimensions_of_bonding": 3, "is_polar": true, "nearest_neighbours_Å": {"Cu–Cu": 2.56, "Cu–Ga": 2.56, "Cu–Ge": 2.57}, "neighbours": {"Cu1": "2 Ge at 2.57 Å, 8 Cu (4 at 2.58 and 4 at 2.60 Å) and 2 Ga at 2.60 Å [anticuboctahedron]", "Cu2": "8 Cu (4 at 2.58, 2 at 2.59 and 2 at 2.61 Å), 2 Ga at 2.59 Å and 2 Ge at 2.60 Å [anticuboctahedron]", "Cu3": "8 Cu at 2.56 to 2.61 Å, 2 Ga at 2.57 and 2.64 Å and 2 Ge at 2.57 Å [anticuboctahedron]", "Cu4": "2 Ga at 2.56 Å, 8 Cu at 2.56 to 2.62 Å and 2 Ge at 2.59 and 2.62 Å [anticuboctahedron]", "Ga": "12 Cu at 2.56 to 2.64 Å [anticuboctahedron]", "Ge": "12 Cu at 2.57 to 2.62 Å [anticuboctahedron]"}, "shortest_distances_of_other_pairs_Å": {"Ga–Ge": 3.68}, "lowest_mixture_of_other_formulas": [{"formula": "Cu5Ga", "space_group": "P-62m", "share_of_atoms": 0.75, "formation_energy_eV_per_atom": -0.075, "structure_is_by_analogy": true}, {"formula": "Cu", "share_of_atoms": 0.125}, {"formula": "Ge", "share_of_atoms": 0.125}], "energy_above_that_mixture_meV_per_atom": 12}, "structure": {"cell": {"a": 4.177, "b": 5.202, "c": 4.509}, "sites": [["Cu", "1a", 0, 0, 0], ["Cu", "1d", 0.5, 0.5, 0.3314], ["Cu", "2g", 0, 0.249, 0.5004], ["Cu", "2h", 0.5, 0.2515, 0.8294], ["Ga", "1b", 0, 0.5, 0.9906], ["Ge", "1c", 0.5, 0, 0.334]], "relaxed_in": "r²SCAN", "before_relaxation": {"source": "a guess, made by putting other elements into another crystal's structure, and relaxing or resizing it with learned potentials", "space_group": "Pmm2", "cell": {"a": 4.189, "b": 5.19, "c": 4.487}, "sites": [["Cu", "1a", 0, 0, 0], ["Cu", "1d", 0.5, 0.5, 0.3289], ["Cu", "2g", 0, 0.2501, 0.499], ["Cu", "2h", 0.5, 0.251, 0.8301], ["Ga", "1b", 0, 0.5, 0.99], ["Ge", "1c", 0.5, 0, 0.3351]]}}, "notes_on_the_results": {"notes": ["Learned potentials relaxed some other structures of this formula and put them higher, and DFT didn't calculate them, so one may still be lower. The nearest is in space group P-6m2, and is estimated to lie about 5 meV per atom higher.", "The relaxed crystal is itself among the listed phases, one built by analogy with a form of Cu₆AlGe.", "No lower state came from starting with parallel spins."]}, "run_times": {"relaxation_and_ground_state": ["The learned potential PET-MAD, first guess at the structure, which DFT may not use (8 atoms): 14 s on 4 vCPUs (AMD EPYC).", "r²SCAN single point, 5 runs (8 atoms): from 10 s (336 k-points, light settings) to 23 s (882 k-points) on 4 vCPUs (AMD EPYC), summing to 80 s.", "r²SCAN relaxation, 2 runs (8 atoms): 13 s (360 k-points, 7 steps) and 17 s (882 k-points, 4 steps) on 16 vCPUs (AMD EPYC).", "r²SCAN single point with band energies (8 atoms, 480 k-points, bands at 360 k-points): 15 s on 16 vCPUs (AMD EPYC).", "Together these used 18 vCPU-minutes."]}}